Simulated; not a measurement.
{"formula": "CaLa2S4", "space_group": "I-42d", "property": "infrared spectrum", "method": {"name": "r²SCAN, from the harmonic vibrations at Γ and the Born charges", "program": "dft", "known_error": "In our tests of r²SCAN on 200 measured infrared and Raman lines of 41 crystals, half of the frequencies were within 1.6% and nine in ten within 7%, soft ones worst, but no intensity was compared with a measurement."}, "notes": ["By symmetry, the optical modes are 4A1 + 5B1, seen in Raman spectra alone; 5B2 + 10E, seen in both Raman and infrared spectra; and 5A2, seen in neither.", "Only a few kinds of bond are examined in naming a mode's motion, so it may also stretch others.", "The lines are at their harmonic, transverse frequencies. Stability away from Γ wasn't calculated. Intensities are areas, averaged over directions and for a mole of the formula as it's written. A relative one has the largest as 100, and is null where symmetry forbids the line. Brackets give the direction of the field that is absorbed. Only the main shares of the kinetic energy are given.", "The remaining notes are on the crystal's structure and ground state.", "The gap in r²SCAN is typically 20 to 30% too narrow, by our tests."], "structure": {"cell": {"a": 8.686, "c": 8.749}, "sites": [["Ca", "4a", 0, 0, 0], ["La", "8d", 0.3689, 0.25, 0.125], ["S", "16e", 0.0721, 0.181, 0.3041]], "relaxed_in": "r²SCAN", "starting_structure": "a calculated one from the Materials Project"}, "values": {"infrared_active_lines": 15, "strongest_line_cm-1": 196, "its_intensity_km_per_mol": 762, "total_intensity_km_per_mol": 3938, "highest_polar_longitudinal_frequency_cm-1": 314, "lines": [{"frequency_cm-1": 81, "symmetry": "B2 (∥ c)", "relative_intensity": 5, "raman_active": true, "kinetic_energy": "La 62%, Ca 33%", "motion": "stretches Ca–S"}, {"frequency_cm-1": 81, "symmetry": "A1", "relative_intensity": null, "raman_active": true, "kinetic_energy": "La 99%"}, {"frequency_cm-1": 84, "symmetry": "B1", "relative_intensity": null, "raman_active": true, "kinetic_energy": "La 51%, Ca 48%", "motion": "stretches Ca–S"}, {"frequency_cm-1": 87, "symmetry": "E (⊥ c)", "relative_intensity": 2, "raman_active": true, "kinetic_energy": "La 77%"}, {"frequency_cm-1": 93, "symmetry": "A2", "relative_intensity": null, "raman_active": false, "kinetic_energy": "La 89%"}, {"frequency_cm-1": 116, "symmetry": "E (⊥ c)", "relative_intensity": 7, "raman_active": true, "kinetic_energy": "La 45%, S 33%, Ca 22%"}, {"frequency_cm-1": 125, "symmetry": "B1", "relative_intensity": null, "raman_active": true, "kinetic_energy": "Ca 51%, La 49%", "motion": "stretches Ca–S"}, {"frequency_cm-1": 132, "symmetry": "E (⊥ c)", "relative_intensity": 55, "raman_active": true, "kinetic_energy": "S 56%, La 43%"}, {"frequency_cm-1": 136, "symmetry": "B2 (∥ c)", "relative_intensity": 53, "raman_active": true, "kinetic_energy": "S 43%, Ca 38%, La 18%", "motion": "stretches Ca–S and La–S"}, {"frequency_cm-1": 137, "symmetry": "A2", "relative_intensity": null, "raman_active": false, "kinetic_energy": "La 86%"}, {"frequency_cm-1": 158, "symmetry": "E (⊥ c)", "relative_intensity": 23, "raman_active": true, "kinetic_energy": "S 50%, La 32%, Ca 18%"}, {"frequency_cm-1": 165, "symmetry": "B2 (∥ c)", "relative_intensity": 46, "raman_active": true, "kinetic_energy": "S 80%", "motion": "stretches La–S"}, {"frequency_cm-1": 170, "symmetry": "A1", "relative_intensity": null, "raman_active": true, "kinetic_energy": "S 99%", "motion": "stretches La–S"}, {"frequency_cm-1": 173, "symmetry": "A2", "relative_intensity": null, "raman_active": false, "kinetic_energy": "S 84%, La 16%", "motion": "stretches La–S"}, {"frequency_cm-1": 184, "symmetry": "E (⊥ c)", "relative_intensity": 40, "raman_active": true, "kinetic_energy": "S 81%, La 18%", "motion": "stretches La–S"}, {"frequency_cm-1": 195, "symmetry": "B2 (∥ c)", "relative_intensity": 69, "raman_active": true, "kinetic_energy": "S 47%, La 42%", "motion": "stretches La–S"}, {"frequency_cm-1": 196, "symmetry": "E (⊥ c)", "relative_intensity": 100, "raman_active": true, "kinetic_energy": "Ca 54%, S 42%", "motion": "stretches Ca–S and La–S"}, {"frequency_cm-1": 203, "symmetry": "E (⊥ c)", "relative_intensity": 62, "raman_active": true, "kinetic_energy": "Ca 53%, S 35%", "motion": "stretches Ca–S"}, {"frequency_cm-1": 211, "symmetry": "E (⊥ c)", "relative_intensity": 32, "raman_active": true, "kinetic_energy": "S 70%, Ca 27%", "motion": "stretches Ca–S and La–S"}, {"frequency_cm-1": 214, "symmetry": "B2 (∥ c)", "relative_intensity": 1, "raman_active": true, "kinetic_energy": "S 96%", "motion": "stretches La–S"}, {"frequency_cm-1": 220, "symmetry": "A2", "relative_intensity": null, "raman_active": false, "kinetic_energy": "S 92%", "motion": "stretches La–S"}, {"frequency_cm-1": 225, "symmetry": "B1", "relative_intensity": null, "raman_active": true, "kinetic_energy": "S 100%"}, {"frequency_cm-1": 233, "symmetry": "E (⊥ c)", "relative_intensity": 16, "raman_active": true, "kinetic_energy": "S 94%", "motion": "stretches La–S"}, {"frequency_cm-1": 249, "symmetry": "A2", "relative_intensity": null, "raman_active": false, "kinetic_energy": "S 98%"}, {"frequency_cm-1": 252, "symmetry": "B1", "relative_intensity": null, "raman_active": true, "kinetic_energy": "S 99%", "motion": "stretches La–S"}, {"frequency_cm-1": 261, "symmetry": "A1", "relative_intensity": null, "raman_active": true, "kinetic_energy": "S 100%", "motion": "stretches La–S"}, {"frequency_cm-1": 262, "symmetry": "A1", "relative_intensity": null, "raman_active": true, "kinetic_energy": "S 100%", "motion": "stretches La–S"}, {"frequency_cm-1": 287, "symmetry": "E (⊥ c)", "relative_intensity": 5, "raman_active": true, "kinetic_energy": "S 99%", "motion": "stretches La–S"}, {"frequency_cm-1": 291, "symmetry": "B1", "relative_intensity": null, "raman_active": true, "kinetic_energy": "S 100%", "motion": "stretches La–S"}]}, "ground_state": {"method": "r²SCAN", "program": "dft", "energy_above_hull_meV_per_atom": 14, "magnetic_order": "none"}, "notes_on_the_results": {"notes": ["The Born charges, as means over directions and each element's atoms, are 2.58 for Ca, 4.12 for La and −2.71 for S."]}, "run_times": {"this_property": ["r²SCAN DFPT Γ-point phonons, permittivity and Born charges with their ground state (14 atoms, 45 k-points, further k-points of its own for the field's response): 3.8 min on 4 vCPUs (Intel Xeon Platinum 8375C)."]}}